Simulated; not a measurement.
{"formula": "Zn2WO4", "space_group": "C2/c", "property": "relaxed structure and formation energy", "method": {"name": "r²SCAN", "program": "dft", "known_error": "On oxides and halides in our tests, it missed measured formation enthalpies by 0.07 eV per atom and volumes by 1% on average. Its competing phases and elements may have used any of our builds. Put on one zero, their energies agreed within 0.13 meV per atom in nine of ten, but about one magnetic run in fifty ended in another state."}, "notes": ["A learned potential took the relaxation's first steps, and DFT finished it. No distortion of lower symmetry was looked for, except any that an order of spins or orbitals brings, so the crystal may be unstable against one.", "The values with spin–orbit coupling rest on a further run, with no atom moved. All the others leave it out.", "The hull is built from a list of measured and predicted phases of these elements, in the same method. Most of those were relaxed by a learned potential and then loosely by DFT, which in a few left the potential's cell as it was.", "In our tests the cohesive energies of 22 transition metals missed by 0.4 eV per atom on average, and a compound carries its elements' errors in proportion.", "A label such as O1 counts that element's sites, in the structure's order.", "The formation energy is relative to hcp Zn, bcc W and O₂ molecules.", "Our list of phases has no other structure of this formula, so none was compared.", "The gap in r²SCAN is typically 20 to 30% too narrow, by our tests."], "structure": {"cell": {"a": 7.924, "b": 10.906, "c": 4.787, "beta": 115.23}, "sites": [["Zn", "8f", 0.1433, 0.1192, 0.4662], ["W", "4e", 0, 0.6029, 0.25], ["O", "8f", 0.1522, 0.4502, 0.1577], ["O", "8f", 0.1512, 0.2948, 0.676]], "relaxed_in": "r²SCAN", "before_relaxation": {"source": "a calculated one from the Open Quantum Materials Database", "space_group": "C2/c", "cell": {"a": 7.928, "b": 10.873, "c": 4.813, "beta": 114.8}, "sites": [["Zn", "8f", 0.1409, 0.1175, 0.4682], ["W", "4e", 0, 0.6033, 0.25], ["O", "8f", 0.1525, 0.4503, 0.1577], ["O", "8f", 0.1535, 0.2924, 0.6783]]}}, "values": {"formation_energy_eV_per_atom": -1.76, "energy_above_hull_meV_per_atom": 92, "cohesive_energy_eV_per_atom": 4.94, "band_gap_eV": 1.44, "gap_is_direct": false, "least_direct_gap_eV": 1.46, "density_g_per_cm3": 6.72, "volume_Å3_per_atom": 13.36, "magnetic_order": "none", "formation_energy_with_spin_orbit_eV_per_atom": -1.751, "band_gap_with_spin_orbit_eV": 1.39, "least_direct_gap_with_spin_orbit_eV": 1.41, "dimensions_of_bonding": 3, "is_polar": false, "nearest_neighbours_Å": {"W–O": 1.78, "Zn–O": 1.99}, "neighbours": {"Zn": "4 O (3 at 1.99 to 2.22 and 1 at 2.68 Å) and 1 Zn at 2.33 Å [ZnO₄, all to one side, with angles of 67 to 145°]", "W": "6 O (2 at 1.78, 2 at 1.90 and 2 at 2.21 Å) [WO₆ octahedron, uneven bonds, angles 74 to 102°]", "O1": "2 W at 1.90 and 2.21 Å and 2 Zn at 1.99 and 2.68 Å", "O2": "1 W at 1.78 Å and 2 Zn at 2.15 and 2.22 Å"}, "shortest_distances_of_other_pairs_Å": {"W–W": 3.28, "Zn–W": 3.4}, "lowest_mixture_of_other_formulas": [{"formula": "Zn2W3O8", "space_group": "P6_3mc", "share_of_atoms": 0.619, "formation_energy_eV_per_atom": -1.984, "structure_is_from": "our own calculations"}, {"formula": "ZnO", "space_group": "P6_3mc", "share_of_atoms": 0.381, "formation_energy_eV_per_atom": -1.636, "structure_is_from": "the Materials Project"}], "energy_above_that_mixture_meV_per_atom": 92}, "notes_on_the_results": {"notes": ["Through its 4 O, Zn shares edges with 1 Zn and 2 W, and corners with 2 Zn (Zn–O–Zn 97°) and 2 W. Through its 6 O, W shares edges with 4 Zn and 2 W, and corners with 4 Zn.", "The relaxed crystal is itself among the listed phases, one built by analogy with a form of Hg₂WO₄.", "No moments survive from a start with parallel spins.", "The band gap is indirect, from a point near k = (0.45, 0.05, −0.31) to a point near k = (0.53, 0.03, −0.35). At their nearest, the two edges' k-points lie 0.07 Å⁻¹ apart. The least direct gap lies at a point near k = (0.47, 0.03, −0.33). Here k is in the reciprocal axes of the conventional cell."]}, "run_times": {"relaxation_and_ground_state": ["The learned potential PET-MAD, first guess at the structure, which DFT may not use (14 atoms): 15 s on 4 vCPUs (AMD EPYC).", "r²SCAN single point, 3 runs (14 atoms): from 4 s (36 k-points) to 9 s (200 k-points) on 4 vCPUs (AMD EPYC 9R45), summing to 22 s.", "r²SCAN relaxation (14 atoms, 48 k-points, 8 steps): 11 s on 4 vCPUs (Intel Xeon 6975P-C).", "r²SCAN single point with band energies (14 atoms, 60 k-points, bands at 120 k-points): 10 s on 16 vCPUs (AMD EPYC).", "r²SCAN single point with band energies, 2 runs (14 atoms, 60 k-points): 8 s (bands at 28 k-points) and 9 s (bands at 51 k-points) on 4 vCPUs.", "r²SCAN+SOC single point with band energies (14 atoms, 36 k-points, bands at 13 k-points): 8 s on 16 vCPUs (Intel Xeon).", "Together these used 9.1 vCPU-minutes."]}}